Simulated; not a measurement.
{"formula": "SiO2", "space_group": "P3_221", "property": "a calculation that gave no result", "of": {"calculation": "a search for hops in a learned potential", "settings": {"ion": "O", "by": "interstitial"}}, "method": {"name": "a search for hops in a learned potential, for the crystal as relaxed in r²SCAN", "program": "UPET 0.3.1, and the DFT code"}, "notes": ["The remaining notes are on the crystal's structure and ground state.", "The gap in r²SCAN is typically 20 to 30% too narrow, by our tests."], "caution": "Some of these results are doubtful; see the notes after them.", "structure": {"cell": {"a": 4.922, "c": 5.417}, "sites": [["Si", "3a", 0.4692, 0, "2/3"], ["O", "6c", 0.1446, 0.7313, 0.5485]], "relaxed_in": "r²SCAN", "starting_structure": "a measured one from the Crystallography Open Database"}, "ground_state": {"method": "r²SCAN", "program": "dft", "energy_above_hull_meV_per_atom": 0, "magnetic_order": "none"}, "notes_on_the_results": {"notes": ["No barrier is given for interstitial O, since the search in the learned potential failed to reach the saddle of a hop that may decide the barrier, and a second search, in PET-OMat, gave no sound path either. So DFT had no sound path to calculate. The search ran in the learned potential PET-MAD, in a supercell of 54 atoms that repeats every 8.5 Å, with the crystal's lattice held. The interstitial and its saddles were then relaxed again in a cell of 324 atoms (14.8 Å), whose energies are given. The potential has no notion of charge. The interstitial can rest in several forms. Form A is at (0.25, 0.28, 0.11), with 1 Si at 1.65 Å and 1 O at 1.48 Å. Form B, which is 0.26 eV higher, is a pair of O atoms 1.46 Å apart that share one O site. Form C, which is 0.26 eV higher, is at (0.41, 0.62, 0.17), with 1 Si at 1.64 Å and 1 O at 1.48 Å. Form D, which is 0.27 eV higher, is at (0.55, 0.07, 0.40), with 1 Si at 1.65 Å and 1 O at 1.46 Å. Energies are counted from the interstitial's lowest form. The interstitial's lowest hops are one from form B to form C, in which 2 atoms move together, by 0.85 and 0.75 Å, with its saddle at 0.28 eV; one from form A to form C, in which 2 atoms move together, by 0.93 and 0.82 Å, at 0.38 eV (0.95 in the smaller cell); one from form A to form B, in which 2 atoms move together, by 1.00 and 0.83 Å, at 0.95 eV in the smaller cell; one from form A to form D, in which 2 atoms move together, by 2.69 and 0.82 Å, at 0.96 eV in the smaller cell; one from form B to form B, in which 3 atoms move together, by 2.58, 0.75 and 0.75 Å, at 1.33 eV. A saddle that is given only for the smaller cell couldn't be followed into the larger. Of 40 candidate hops, 14 were followed to a saddle. As the potential relaxes them, without DFT, the hops that it followed to a saddle cross the crystal along c at 1.54 eV, which is at best an upper limit. That figure doesn't count as a value. Halfway along, and roughly relaxed by the potential in the smaller cell, one hop whose saddle wasn't reached lies at 0.19 eV. The search broke down there, so that is no result. Every barrier, place, length and energy here, but the perfect crystal's, comes from structures that the learned potential relaxed and DFT didn't. Fixed settings of the search for hops, unless a run says otherwise: BFGS relaxes the defect's forms to 0.015 eV/Å or for 150 steps, whichever comes first. A band starts with 5 to 9 images between its ends, and has springs of 1 eV/Å² and the improved tangent. FIRE moves it to 0.3 eV/Å or for 25 steps, and then, with its top image climbing and looser limits for the others, to 0.04 eV/Å or for 80 steps. A band that passes a resting place is split there. A top image that hasn't settled is then moved on its own, by BFGS. A hop is given up if its ends relax to other places, if over 0.12 eV/Å is left on its top image, or if an atom jumps over 2.2 Å between images. In a larger cell BFGS relaxes each form and saddle to 0.01 eV/Å or for 110 steps, with a saddle kept from moving along its band. Any band still running 120 minutes into the search is stopped, and so is any relaxation at 180 minutes. Within one search, any second potential only recalculates the energies, with no atom moved, and its figures aren't given here.", "In hindsight, the atoms don't move in step in the hop whose moves are 2.69 and 0.82 Å, though they're said to move together. At the top of its path, at least one of them has under a third of the fastest one's pace, for the length of its move."]}, "run_times": {"this_calculation": ["The learned potential PET-MAD, relaxations and nudged elastic bands for an interstitial's hops (55 atoms, at least 14 paths, minima and saddles relaxed again with 325 atoms): 1.7 h on 16 vCPUs (AMD EPYC).", "The learned potential PET-OMat, relaxations and nudged elastic bands for an interstitial's hops (55 atoms, at least 5 paths, minima and saddles relaxed again with 325 atoms): 33 min on 16 vCPUs (AMD EPYC).", "Together these used 36 vCPU-hours."]}}